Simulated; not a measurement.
{"formula": "Dy2Ru2O7", "space_group": "Fd-3m", "property": "magnetic ordering temperature, exchange couplings and magnons", "method": {"name": "r²SCAN linear response, with a classical Monte Carlo", "program": "Our DFT code and UppASD 6.0.2", "known_error": "On insulators it came within a fifth of the measured ordering temperature for 10 of 16 in our first test, but within a quarter for only 3 of 11 in a second, where it gave 0.5 to 5 times the measured one."}, "notes": ["These values belong to the calculated collinear order, which may well not be the real one, and another order would have others.", "The spins are turned slightly, with all the electrons free to relax, and the energy is mapped on E = −Σ J e·e over pairs of unit vectors, so a positive J favours parallel spins.", "The response is on a k-mesh of 64 points, with 452 empty bands and a smearing of 0.05 eV.", "The model leaves out anisotropy, which can hold a collinear order against a small gain.", "The Curie–Weiss temperature is much rougher than an ordering temperature, and can have the wrong sign where couplings compete.", "A coupling's neighbours are the number of such pairs that an atom of its first site has, on average.", "With the same couplings, quantum spins S would have mean-field and Curie–Weiss temperatures (S + 1)/S times as large as these classical ones.", "The remaining notes are on the crystal's structure and ground state.", "Dy is calculated as trivalent, with its 4f electrons held in the core, so their moment and levels are left out. Its PAW file is pslibrary's, regenerated with an added f projector that was set by agreement with VASP.", "r²SCAN can choose the wrong magnetic order, or give one to a crystal that really has none."], "caution": "Some of these results are doubtful; see the notes after them.", "values": {"neel_temperature_without_4f_moments_K": null, "mean_field_temperature_without_4f_moments_K": null, "curie_weiss_temperature_without_4f_moments_K": -449, "model_keeps_the_order": false, "magnon_bandwidth_meV": null, "mean_spins_with_what_they_induce_μB": {"Ru": 1.86}, "chief_couplings": [{"pair": "Ru–Ru", "distance_Å": 3.58, "neighbours": 2, "spins": "opposed", "J_meV": -25.1}, {"pair": "Ru–Ru", "distance_Å": 3.58, "neighbours": 4, "spins": "half opposed", "J_meV": -15.5}, {"pair": "Ru–Ru", "distance_Å": 6.21, "neighbours": 12, "spins": "33% opposed", "J_meV": {"from": -1.0, "to": -0.6}}, {"pair": "Ru–Ru", "distance_Å": 7.17, "neighbours": 4, "spins": "opposed", "J_meV": 1.4}, {"pair": "Ru–Ru", "distance_Å": 7.17, "neighbours": 2, "spins": "parallel", "J_meV": 0.9}, {"pair": "Ru–Ru", "distance_Å": 7.17, "neighbours": 6, "spins": "67% opposed", "J_meV": -0.3}]}, "structure": {"origin_choice": 2, "cell": {"a": 10.139}, "sites": [["Dy", "16c", 0, 0, 0], ["Ru", "16d", 0.5, 0.5, 0.5], ["O", "8a", 0.125, 0.125, 0.125], ["O", "48f", 0.4134, 0.125, 0.125]], "relaxed_in": "r²SCAN", "starting_structure": "a calculated one from the Materials Project"}, "ground_state": {"method": "r²SCAN", "program": "our DFT code", "energy_above_hull_meV_per_atom": 0, "magnetic_order_without_4f_moments": "antiferromagnetic", "kind_of_order_is_decided_in_this_method": false}, "notes_on_the_results": {"notes": ["In this calculation it is an insulator. That is judged on a k-mesh, between whose points so narrow a gap may close. The 4f spins of Dy are left out, since those electrons are held in the core. So these results are for the other spins alone. In the real crystal the 4f spins couple to those, which can change the order, its temperature and its magnons, most where the other spins' own couplings are weak.", "All of one atom's couplings add up to: Ru +54.5 meV. In such a sum each counts as positive where it favours this order. The model fades them out between 7 and 14 Å, and each sum is of the faded ones, though the chief couplings are given whole. Pairs that the crystal's symmetry relates have different couplings in this order, which no Heisenberg model on a rigid lattice would give. The couplings are therefore averaged for all but the magnons, and then add up to: Ru +33.1 meV. In the model, parallel spins lie 75 meV per spin above this order, with the structure held.", "Cooled in UppASD, the model ends in another collinear order, 6.2 meV per spin below this order. That gain is 27.4% of the cooled state's energy. In that state the Ru–Ru pairs at 3.58 Å that are opposed in this order have a mean cosine of 0.00, and the Ru–Ru pairs at 3.58 Å that are parallel in this order have a mean cosine of −1.00.", "In a classical Monte Carlo (UppASD) the cooled state orders at 49 K, against 176 K in mean field. Since that state isn't the collinear order that was calculated, neither of its temperatures is given as a value. Couplings from small turns may not hold so far from the calculated order, so they suggest only that turning some spins would lower it.", "The remaining notes are on the crystal's structure and ground state.", "The magnetic order is undecided, since the states that were compared may fill their orbitals differently.", "In its magnetic order, a distortion shifts atoms by up to 0.02 Å, which is averaged out in the structure that is given.", "Without a U, the gap in r²SCAN of a compound with moments on an open d shell can be several times too narrow.", "The ground state leaves out spin–orbit coupling, which is strong on Ru, and can change or remove the moments, and with them the order and any gap."]}, "run_times": {"this_property": ["Our DFT code, r²SCAN single point (44 atoms, 36 k-points, spin-polarised, light settings): 16 s on 16 vCPUs (AMD EPYC).", "Our DFT code, r²SCAN single point with exchange couplings (44 atoms, 64 k-points, spin-polarised): 32 min on 16 vCPUs (AMD EPYC).", "UppASD, classical Heisenberg Monte Carlo temperature scan with the model's ground state and spin waves (8 spins and 744 couplings per cell, supercells of some thousands of spins): 47 s on 16 vCPUs (AMD EPYC).", "Together these used 8.7 vCPU-hours."]}}